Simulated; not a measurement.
{"formula": "Hf3Fe4P4", "space_group": "Immm", "property": "magnetic ground state among collinear orders", "method": {"name": "r²SCAN", "program": "dft", "known_error": "On metals of V to Ni other than oxides and halides in our tests, it told rightly whether a magnet has a net moment or is an antiferromagnet in 82 of 96, made strong magnets' net moments 14% too large on average, and gave moments to 13 of 22 that have no magnetic order. Its competing phases and elements may have used any of our builds. Put on one zero, their energies agreed within 0.13 meV per atom in nine of ten, but about one magnetic run in fifty ended in another state."}, "notes": ["The moments are spins alone, and a site's is that within a sphere whose radius is about 0.4 of its atom's shortest bond.", "A label such as Hf1 counts that element's sites, in the structure's order.", "The values with spin–orbit coupling rest on a further run, with no atom moved and the spins started along c. All the others leave it out.", "Moments that are too large can reverse the polarisation's sign, as they do in iron.", "r²SCAN puts the magnetic metals Cr, Fe and Co too low in energy beside many of their compounds, so one that has been made can seem unstable, most of all where that element is among its competing phases.", "In our tests r²SCAN made most magnetic metals' net moments too large, a few by over half. A weak moment can be several times too large, and even a large one may not be real."], "caution": "Some of these results are doubtful; see the notes after them.", "values": {"magnetic_order": "ferromagnetic", "kind_of_order_is_decided_in_this_method": false, "net_moment_μB_per_formula_unit": 7.9, "magnetisation_T": 0.6, "site_moments_μB": {"Hf1": -0.05, "Hf2": -0.13, "Fe": 2.14}, "spin_polarisation_at_fermi_level_percent": -64, "with_spin_orbit": {"sizes_of_spin_moments_μB": {"Fe": 2.14}, "net_spin_moment_μB_per_formula_unit": 7.91}, "without_it_on_the_same_k_points": {"sizes_of_spin_moments_μB": {"Fe": 2.15}, "net_spin_moment_μB_per_formula_unit": 7.91}, "list_of_orders": [{"order": "parallel spins", "energy_meV_per_magnetic_atom": 0}, {"order": "spins opposed in none of the Fe–Fe pairs at 2.64 Å, none at 2.75 Å and all at 4.39 Å", "energy_meV_per_magnetic_atom": 5.4}, {"order": "spins opposed in none of the Fe–Fe pairs at 2.64 Å, all at 2.75 Å and none at 4.39 Å", "energy_meV_per_magnetic_atom": 13.8}, {"order": "spins opposed in none of the Fe–Fe pairs at 2.64 Å, all at 2.75 Å and all at 4.39 Å", "energy_meV_per_magnetic_atom": 17.1}, {"order": "spins opposed in all of the Fe–Fe pairs at 2.64 Å, all at 2.75 Å and none at 4.39 Å", "energy_meV_per_magnetic_atom": 74}]}, "structure": {"cell": {"a": 3.502, "b": 6.996, "c": 12.439}, "sites": [["Hf", "2a", 0, 0, 0], ["Hf", "4j", 0.5, 0, 0.3812], ["Fe", "8l", 0, 0.3032, 0.3234], ["P", "4h", 0, 0.2127, 0.5], ["P", "4i", 0, 0, 0.2223]], "relaxed_in": "r²SCAN", "starting_structure": "a calculated one from the Alexandria database"}, "ground_state": {"method": "r²SCAN", "program": "dft", "energy_above_hull_meV_per_atom": 72}, "notes_on_the_results": {"notes": ["By their coarse meshes of k-points, the list's energies can be several meV off.", "The polarisation is averaged over about 0.1 eV, and is negative since it favours the minority spin.", "The magnetic order is undecided, since the lowest states are too close to rank with confidence. One of them has opposed spins and no net moment, and the values are for another.", "This is the lowest state found from 36 collinear starts. The list's distances and energies, per Fe, are from rougher runs with fewer k-points, on one structure close to the final one. With the two compared states relaxed and with the full k-points, the best other state lies 1.4 meV per Fe higher. The list leaves out further states, from +83 up."]}}